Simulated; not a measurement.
{"material": "amorphous Nb₅₈Zr₃₀Ti₇Hf₅ oxide", "family": "optical oxide films and glasses", "design": {"base": "Nb", "second": "Zr", "second_percent": 30, "third": "Ti", "third_percent": 7, "fourth": "Hf", "fourth_percent": 5}, "nominal_atomic_percent": {"Hf": 1.52, "Nb": 17.63, "O": 69.6, "Ti": 2.13, "Zr": 9.12}, "method": "One cell of this glass, which learned potentials quenched from the melt and DFT then relaxed. One cell's values scatter about the glass's. Springs kept the hot anions from pairing. So fast a quench leaves more disorder than a real glass has, and the composition may really crystallise or unmix. VASP then calculated the cells in r²SCAN+rVV10 at one k-point, without spin. A cell counts as relaxed if no force is over 0.15 eV/Å. A learned potential proposes how the ions follow a strain or a field, and directions in which it slides are pinned. That can leave one cell's modulus a fifth too high. The moduli are Voigt's averages, an upper bound. Neighbours are counted within 1.32 times the cation's usual distance to its three nearest anions, and their means are over the cations. The mean bond length averages each kind of bond's median. The formation energy is from the elements' crystals and molecules, whose runs had their own cutoff and k-meshes, with no correction. The electrons' responses are plain r²SCAN's. The spectrum is of independent electrons on a finer mesh, with the empty bands raised by HSE06's shift. Tauc's line is fitted where α is 30,000 to 200,000 per cm, and no gap is given where it ends well below the cells' lowest transitions. The index is at 633 nm, from ε∞ in a finite field, with that spectrum's dispersion.", "check_against_measurements": {"summary": "Against measurements on dense films and bulk glasses of oxides and oxynitrides, this method's mean error, and its root-mean-square error in a change, were: density 1% low and 5% (45 cases); Young's modulus 18% low and 21% (29 cases); index 1% high and 3% (34 cases); dielectric constant κ 3% low and 37% (76 cases); Tauc gap 13% low and 23% (31 cases, and 1 with no value). Over amorphous materials of all sorts, they were 1% high and 2% for 50 bond lengths, and 1% high and 13% for 53 coordination numbers. No formation energy or thermal conductivity was compared.", "properties": {"density": {"bar": "met", "least_change_taken_as_resolved": "12%"}, "Young's modulus": {"bar": "missed, with an error in a change of 21% (23% among films), against a bar of 11% and 64% for predicting no change", "least_change_taken_as_resolved": "26%"}, "refractive index": {"bar": "missed, with an error in a change of 4.1% among films, against a bar of 3.5% and 19% for predicting no change", "least_change_taken_as_resolved": "7%"}, "dielectric constant κ": {"bar": "missed, with an error in a change of 37% (45% among films), against a bar of 15% and 90% for predicting no change", "least_change_taken_as_resolved": "57%"}, "Tauc gap": {"bar": "missed, with an error in a change of 23%, against a bar of 9% and 39% for predicting no change", "least_change_taken_as_resolved": "26%"}, "mean bond length": {"bar": "missed, with an error in a change of 2.7% among films, against a bar of 2% and 22% for predicting no change", "least_change_taken_as_resolved": "4%"}, "mean coordination number": {"bar": "missed, with an error in a change of 13% (15% among films), against a bar of 10% and 69% for predicting no change", "least_change_taken_as_resolved": "17%"}}}, "known_limit": "In the comparison with measurements, five of nine films with much La or Zr had a calculated κ of 1.6 to 1.8 times the measured one, though two of LaLuO₃ had a third too little. So a rise in κ that comes from adding either may not be real.", "atoms_in_the_cell": {"Hf": 1, "Nb": 18, "O": 69, "Ti": 2, "Zr": 9}, "density_g_per_cm3": 4.927, "youngs_modulus_gpa": 95.964, "mean_coordination": 6.0, "mean_bond_length_angstrom": 2.02, "formation_energy_ev_per_atom": -3.124, "static_dielectric_constant": 23.039, "refractive_index": 2.224, "tauc_gap_ev": 4.316, "bulk_modulus_gpa": 68.268, "shear_modulus_gpa": 37.909, "electronic_dielectric_constant": 4.708, "hse06_gap_between_levels_at_gamma_ev": 4.262, "failures": [], "structure_from_the_learned_potential": {"cubic_cell_side_angstrom": 10.919, "positions_angstrom": {"Hf": [[3.568, 10.429, 0.103]], "Nb": [[3.427, 6.512, 7.14], [9.409, 3.568, 6.864], [5.775, 0.91, 4.913], [5.594, 0.345, 7.982], [1.705, 3.557, 5.554], [1.847, 7.779, 10.748], [6.491, 5.887, 6.107], [9.057, 10.629, 8.181], [5.892, 3.382, 2.434], [5.398, 4.153, 8.92], [10.369, 0.983, 5.023], [6.786, 10.135, 1.0], [7.942, 5.225, 0.406], [0.551, 6.65, 5.07], [10.794, 3.888, 0.892], [0.286, 0.525, 10.791], [9.217, 4.521, 3.905], [0.457, 9.497, 2.746]], "O": [[1.228, 8.053, 1.532], [3.884, 0.9, 4.196], [2.703, 7.59, 8.569], [5.582, 4.602, 3.813], [1.058, 4.452, 10.5], [0.089, 8.366, 4.12], [2.857, 6.17, 0.064], [10.612, 3.951, 2.819], [3.97, 3.529, 10.134], [5.335, 7.062, 7.338], [5.037, 10.438, 1.551], [9.77, 6.288, 4.111], [2.947, 3.776, 4.198], [7.198, 4.44, 9.528], [1.799, 9.674, 10.218], [8.212, 6.712, 10.0], [10.813, 1.881, 1.006], [10.885, 4.619, 5.432], [10.15, 10.917, 3.507], [1.511, 1.442, 9.603], [4.255, 4.984, 1.575], [9.171, 0.121, 6.359], [0.318, 7.564, 9.517], [10.588, 10.044, 1.032], [7.401, 0.382, 8.89], [7.515, 0.874, 0.654], [1.051, 2.116, 4.302], [4.651, 7.32, 2.553], [9.58, 0.878, 9.813], [0.069, 10.426, 8.348], [0.088, 2.366, 6.811], [1.831, 6.314, 3.775], [5.378, 6.324, 9.849], [5.855, 4.329, 7.082], [4.462, 6.128, 5.409], [1.899, 3.392, 1.65], [4.476, 0.231, 6.407], [6.676, 3.492, 0.694], [4.368, 0.298, 9.431], [10.706, 7.457, 6.843], [1.98, 5.483, 6.251], [2.545, 10.232, 7.481], [6.522, 8.999, 10.504], [8.69, 8.848, 8.447], [4.337, 8.919, 4.686], [5.875, 2.326, 8.936], [9.973, 4.899, 8.038], [7.723, 6.662, 7.401], [3.783, 8.39, 0.199], [6.576, 2.025, 3.558], [9.153, 3.453, 10.848], [2.109, 8.088, 6.011], [5.979, 9.482, 7.895], [2.251, 0.593, 1.142], [7.434, 9.073, 2.341], [8.13, 4.671, 5.729], [7.938, 4.462, 2.582], [4.363, 2.408, 2.052], [9.297, 2.626, 4.902], [3.705, 5.063, 8.153], [6.555, 1.426, 6.499], [8.537, 2.562, 8.035], [9.746, 5.586, 0.926], [2.661, 2.58, 6.815], [0.924, 0.061, 5.826], [1.956, 10.331, 3.415], [6.601, 6.272, 1.164], [6.928, 7.042, 4.676], [6.588, 10.273, 4.545]], "Ti": [[2.82, 4.273, 0.318], [4.768, 6.668, 0.696]], "Zr": [[5.987, 8.446, 3.699], [6.591, 7.742, 8.875], [1.576, 1.082, 7.692], [3.795, 5.675, 3.569], [7.728, 2.224, 10.025], [2.589, 1.743, 2.812], [9.591, 6.782, 8.486], [1.203, 8.731, 7.791], [2.974, 10.08, 5.356]]}}, "structure_relaxed_by_dft": {"cubic_cell_side_angstrom": 10.927, "positions_angstrom": {"Hf": [[3.559, 10.418, 0.094]], "Nb": [[3.42, 6.514, 7.162], [9.425, 3.581, 6.863], [5.775, 0.942, 4.9], [5.599, 0.359, 7.979], [1.709, 3.572, 5.555], [1.84, 7.762, 10.762], [6.488, 5.866, 6.099], [9.064, 10.648, 8.182], [5.878, 3.43, 2.404], [5.392, 4.168, 8.933], [10.395, 0.997, 5.02], [6.785, 10.149, 0.976], [7.948, 5.237, 0.382], [0.539, 6.656, 5.104], [10.794, 3.894, 0.894], [0.28, 0.521, 10.803], [9.223, 4.517, 3.901], [0.478, 9.485, 2.757]], "O": [[1.236, 8.054, 1.554], [3.886, 0.9, 4.192], [2.699, 7.577, 8.622], [5.605, 4.639, 3.825], [1.059, 4.448, 10.494], [0.121, 8.377, 4.161], [2.859, 6.16, 0.133], [10.647, 3.997, 2.815], [3.996, 3.525, 10.16], [5.322, 7.055, 7.347], [5.03, 10.43, 1.529], [9.773, 6.292, 4.129], [2.955, 3.787, 4.195], [7.212, 4.451, 9.508], [1.789, 9.66, 10.2], [8.201, 6.736, 10.006], [10.822, 1.891, 1.003], [10.888, 4.629, 5.445], [10.183, 10.916, 3.519], [1.514, 1.443, 9.626], [4.283, 4.96, 1.592], [9.213, 0.16, 6.359], [0.3, 7.566, 9.55], [10.625, 10.061, 1.045], [7.406, 0.38, 8.89], [7.504, 0.889, 0.639], [1.056, 2.132, 4.288], [4.66, 7.318, 2.543], [9.575, 0.859, 9.819], [0.072, 10.448, 8.339], [0.115, 2.396, 6.788], [1.821, 6.293, 3.824], [5.369, 6.314, 9.863], [5.833, 4.33, 7.084], [4.436, 6.096, 5.437], [1.9, 3.4, 1.652], [4.479, 0.251, 6.401], [6.675, 3.497, 0.669], [4.374, 0.29, 9.444], [10.735, 7.46, 6.871], [1.969, 5.469, 6.293], [2.555, 10.242, 7.494], [6.503, 8.99, 10.501], [8.69, 8.86, 8.441], [4.34, 8.898, 4.698], [5.882, 2.329, 8.927], [9.967, 4.911, 8.046], [7.721, 6.647, 7.405], [3.765, 8.379, 0.185], [6.547, 2.069, 3.546], [9.159, 3.462, 10.855], [2.136, 8.073, 6.067], [5.98, 9.496, 7.884], [2.247, 0.577, 1.137], [7.43, 9.087, 2.321], [8.125, 4.656, 5.728], [7.947, 4.45, 2.574], [4.358, 2.414, 2.052], [9.32, 2.644, 4.884], [3.691, 5.053, 8.177], [6.574, 1.417, 6.505], [8.577, 2.547, 8.039], [9.761, 5.598, 0.903], [2.672, 2.586, 6.807], [0.961, 0.096, 5.83], [1.976, 10.318, 3.422], [6.602, 6.247, 1.176], [6.903, 7.058, 4.702], [6.573, 10.304, 4.521]], "Ti": [[2.812, 4.257, 0.315], [4.767, 6.66, 0.696]], "Zr": [[5.993, 8.467, 3.688], [6.585, 7.751, 8.859], [1.592, 1.097, 7.706], [3.805, 5.68, 3.576], [7.733, 2.235, 10.02], [2.591, 1.744, 2.807], [9.591, 6.801, 8.497], [1.226, 8.744, 7.838], [2.989, 10.086, 5.363]]}}, "run_times": ["melt and quench on the learned potential PET-MAD-S 1.6 (with VASP's single points, to correct its pressure), 6 runs (99 to 102 atoms): 10,118 to 17,154 s each on 4 vCPUs (AMD EPYC).", "r²SCAN+rVV10 relaxation in VASP, 6 runs (99 to 102 atoms): 686 to 1,442 s each on 16 vCPUs (AMD EPYC, Intel Xeon).", "r²SCAN response to a field in VASP, 4 runs (99 to 102 atoms): 1,834 to 3,374 s each on 16 vCPUs (AMD EPYC, Intel Xeon).", "r²SCAN+rVV10 force constants in VASP, 4 runs (99 to 102 atoms): 685 to 3,382 s each on 16 vCPUs (AMD EPYC, Intel Xeon).", "r²SCAN+rVV10 elastic constants in VASP, 6 runs (99 to 102 atoms): 994 to 2,285 s each on 16 vCPUs (AMD EPYC, Intel Xeon).", "HSE06 levels in VASP, 4 runs (99 to 102 atoms): 248 to 470 s each on 16 vCPUs (AMD EPYC, Intel Xeon).", "r²SCAN optical spectrum in VASP, 4 runs (99 to 102 atoms): 975 to 1,398 s each on 16 vCPUs (AMD EPYC)."]}